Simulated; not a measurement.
{"formula": "Bi6CoO8(SO4)2", "space_group": "C2", "property": "lattice thermal conductivity", "of": {"temperature_K": 300}, "method": {"name": "the phonons' Boltzmann equation with three-phonon, four-phonon and isotope scattering but none by spins, and wave-like tunnelling between branches, on forces from r²SCAN+U", "program": "The DFT code, phono3py 4.13 and FourPhonon 1.3, with our own scripts for the force constants", "known_error": "In our tests near 300 K, some in PBEsol, crystals that were too anharmonic for this method or had imaginary modes came out at 0.3 to 4 times the measured value."}, "notes": ["The crystal is taken as perfectly ordered, and any mixing of its elements on one kind of site, as in a solid solution, would usually lower the conductivity, and greatly if their masses differ widely.", "The forces are those of the ferromagnetic state that was calculated, at 0 K. Heat that the spins carry is left out, and so is their scattering of phonons. That scattering would lower the lattice's part, above all where the spins are disordered. In our test at 300 K, MnF₂, MnO and MnTe, and NiO and Fe₂O₃ with a U, came out at 0.7 to 1.4 times their measured conductivities, but Cr₂O₃ at 3.4 times.", "An element's sites are numbered in the order in which the structure lists them.", "Wavevectors q are in the reciprocal axes of the conventional cell.", "The vibrations are calculated without spin–orbit coupling, which can shift them with such heavy atoms.", "The remaining notes are on the crystal's structure and ground state.", "In our tests on oxides, the gap in r²SCAN with a U missed measured ones by 0.5 eV on average, and was about as often too wide as too narrow.", "With spin–orbit coupling a gap in r²SCAN+U is usually too narrow, so it needn't be nearer the real one than the gap without.", "r²SCAN+U can choose the wrong magnetic order, or give one to a crystal that really has none."], "caution": "Some of these results are doubtful; see the notes after them.", "values": {"conductivity_W_per_m_K": null}, "structure": {"cell": {"a": 15.321, "b": 5.597, "c": 11.209, "beta": 131.02}, "sites": [["Bi", "4c", 0.0212, -0.005, 0.6934], ["Bi", "4c", 0.1541, 0.5, 0.6459], ["Bi", "4c", 0.1601, 0.5781, 0.994], ["Co", "2a", 0, 0.0243, 0], ["S", "4c", 0.1496, 0.4605, 0.2886], ["O", "2b", 0, 0.2697, 0.5], ["O", "2b", 0, 0.7502, 0.5], ["O", "4c", 0.0695, 0.4873, 0.3197], ["O", "4c", 0.0911, 0.9277, 0.9465], ["O", "4c", 0.1187, 0.237, 0.1945], ["O", "4c", 0.1325, 0.6675, 0.1912], ["O", "4c", 0.163, 0.7271, 0.813], ["O", "4c", 0.1727, 0.2308, 0.8156], ["O", "4c", 0.2294, 0.9442, 0.5659]], "relaxed_in": "r²SCAN+U (U = 2.3 eV on Co)", "starting_structure": "a calculated one from the Materials Project"}, "ground_state": {"method": "r²SCAN+U", "program": "dft", "energy_above_hull_meV_per_atom": 0, "magnetic_order": "ferromagnetic", "kind_of_order_is_decided_in_this_method": false}, "notes_on_the_results": {"notes": ["The conductivity isn't settled, since the calculation gives its phonons a mean width of 21.3% of their frequencies, counting none as over 100%, which is too wide for the method, whose limit is 8%. That width may be the method's error, since the crystal has stiff bonds, with phonons up to 1191 cm⁻¹, and where such bonds swing, as in a molecular ion, this method can overstate four-phonon scattering. Without four-phonon scattering, whose calculated rates are unsure once they are so high, the mean width would be 4.4%. The fitted force constants give no imaginary phonon.", "The solution itself came to 0.68 W/(m K), as a mean over directions. That and the figures below may be far off, and count as no values. In our tests, crystals that were too anharmonic mostly came out at 0.4 to 0.9 times their measured conductivities, but CuI at 4 times. The force constants were fitted to the forces in 142 randomly displaced supercells, with Born charges found by perturbation theory with PBEsol+U, on the crystal as relaxed in that, with a U of 3.32 eV on Co.", "By direction, the solution came to 0.53 W/(m K) along a, 0.70 along b and 0.71 along c, and its principal values are 0.53, 0.70 and 0.82. The lowest lies 2° from a.", "The heat capacity is 2.17 MJ/(m³ K). In displacements as large as classical thermal motion's, the cubic forces are 14% of the harmonic ones. The strongest bonds set that figure, which says little of a loosely held atom. Over all the modes, most of which carry little heat, the phonons' widths are on average 21.3% of their frequencies, and would be 4.4% without four-phonon scattering. Four-phonon collisions make 40% of the scattering of those that carry the heat.", "Half of the heat is carried by phonons below 41 cm⁻¹, and nine tenths below 440, in a spectrum that reaches 1191 and whose widest gap runs from 640 to 972. Half is carried by free paths of over 0.92 nm, in modes that hold 1.6% of the heat capacity. Half is carried by phonons that are faster than 1.6 km/s, and half by those that live longer than 0.64 ps. These medians follow whichever modes still carry the heat, so more scattering can raise them.", "By frequency, in steps of 100 cm⁻¹ from zero, the shares of the heat are 55, 4, 12, 15, 8 and 4%, with 1% above 600. By branch, counted from the lowest at each wavevector, the first 6 carry 18, 20, 15, 1, 0 and 0%, and the other 69 together 47%.", "These are the 8 modes with the largest shares of the heat on this mesh of 270 wavevectors, each with its number of equivalent wavevectors, its frequency, speed and lifetime, and their joint share: branch 3 at q = (1/3, 0, −1/5), ×2, 23 cm⁻¹, 2.9 km/s, 8.8 ps, 6.4%; branch 1 at q = (0, 0, 1/5), ×2, 14 cm⁻¹, 1.9 km/s, 12 ps, 4.0%; branch 2 at q = (1/3, 0, −1/5), ×2, 15 cm⁻¹, 2.0 km/s, 9.5 ps, 3.1%; branch 2 at q = (0, 0, 1/5), ×2, 17 cm⁻¹, 2.0 km/s, 7.1 ps, 2.6%; branch 3 at q = (1/3, 0, 0), ×2, 33 cm⁻¹, 2.8 km/s, 3.6 ps, 2.5%; branch 1 at q = (1/3, 1/9, −1/5), ×4, 17 cm⁻¹, 1.8 km/s, 4.6 ps, 2.0%; branch 2 at q = (0, 1/9, 0), ×2, 14 cm⁻¹, 1.8 km/s, 7.2 ps, 1.7%; branch 2 at q = (1/3, 1/9, −1/5), ×4, 19 cm⁻¹, 1.6 km/s, 4.4 ps, 1.7%. The modes nearest Γ also stand for the longer waves that the mesh misses, so their shares, and those of the lowest frequencies, depend on the mesh. The four-phonon rates are sampled at random, so the lifetime and share of a mode that is scattered mostly that way can be far off.", "It would be 47% higher without four-phonon scattering, the same with one isotope of each element, and the same by relaxation times. Tunnelling between modes gives 73% of it, or 0.50 W/(m K), which is left out of the shares of the heat above. Our own correction for the longest sound waves, which phono3py's mesh samples poorly, gives 4% of the conductivity. In grains of 100 nm, whose walls scatter every phonon, it is 0.67 W/(m K), or 99% as much. Of the heat in those grains, tunnelling aside, half is carried below 58 cm⁻¹ and nine tenths below 446, and the lowest three branches carry 49%. With the bulk crystal's tunnelling, the conductivity within such a grain is 0.52 W/(m K) along a, 0.70 along b and 0.69 along c. Tunnelling isn't calculated again for the mean values without four-phonon scattering, with one isotope of each element and in grains, but is held at 0.50 W/(m K).", "By the fitted force constants, the lowest optical mode at Γ is 54 cm⁻¹, with 62% of its kinetic energy on O (27% on O6 and 19% on O5) and 33% on Bi (16% on Bi2 and 10% on Bi3); and the lowest mode of the waves that double the cell, at q = (1, 0, 1/2), is 22 cm⁻¹, moving the atoms mostly along b, with 88% of its kinetic energy on Bi (35% on Bi1 and 32% on Bi2) and 11% on O. Under 40 cm⁻¹ the fit can be off by tens of cm⁻¹, and can hide a weak instability.", "At 300 K its phonons are strongly damped. Heat then also shifts their frequencies, which is left out, and can change the value by a third or more. The widths and the four-phonon share may be too high, and the conductivity too low, since the crystal has stiff bonds, with phonons up to 1191 cm⁻¹, and where such bonds swing, as in a molecular ion, this method can overstate four-phonon scattering.", "A separate calculation of its harmonic spectrum, by frozen waves, found no imaginary mode at its own wavevectors.", "The remaining notes are on the crystal's structure and ground state.", "The magnetic order is undecided, since the lowest states are too close to rank with confidence."]}, "run_times": {"this_property": ["Drawing of randomly displaced supercells: 4 s on 4 vCPUs (Intel Xeon).", "r²SCAN+U single point, 146 runs (spin-polarised): from 22 s (75 atoms, 2 k-points) to 4.3 min (125 atoms, 4 k-points) on 16 vCPUs, summing to 3.1 h.", "PBEsol+U single point, 2 runs (25 atoms, 24 k-points, spin-polarised): 35 to 38 s each on 4 vCPUs (AMD EPYC).", "PBEsol+U single point (25 atoms, 120 k-points, spin-polarised): 41 s on 16 vCPUs (AMD EPYC).", "PBEsol+U search for the lowest filling of the orbitals (25 atoms, 12 k-points, spin-polarised, light settings): 65 s on 4 vCPUs (AMD EPYC).", "PBEsol+U relaxation (25 atoms, 24 k-points, spin-polarised, 8 steps): 33 s on 16 vCPUs (AMD EPYC).", "PBEsol+U single point with band energies, 3 runs (25 atoms, 120 k-points, spin-polarised): from 34 s (bands at 10 k-points) to 69 s (bands at 24 k-points) on 16 vCPUs (AMD EPYC), summing to 2.7 min.", "PBEsol+U DFPT permittivity and Born charges with their ground state (25 atoms, 45 k-points, 96-point k-mesh for the field's response in a reduced basis, spin-polarised): 7.3 min on 16 vCPUs (AMD EPYC).", "phono3py and FourPhonon, phonon Boltzmann transport with three-phonon scattering and randomly sampled four-phonon processes, after a fit of force constants to given forces (25 atoms, 270 three-phonon q-points): 27 min on 16 vCPUs (AMD EPYC).", "Together these used 59 vCPU-hours."]}}